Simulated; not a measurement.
{"formula": "Pd8CuSi2", "space_group": "Immm", "property": "plasma frequency and Fermi velocity", "method": {"name": "r²SCAN", "program": "The DFT code and BoltzTraP2 26.3.1", "known_error": "In our tests on 28 metals, its plasma frequencies missed the measured ones by 13% in the median and were mostly too high, most of all in the magnets Fe and FeSn, at 1.7 and 2.6 times the measured."}, "notes": ["BoltzTraP2 interpolated the bands from 1513 irreducible k-points. The sums over the Fermi surface are at 300 K, without spin–orbit coupling. The plasma frequency is Drude's, unscreened. All electrons are taken to have one mean free path λ, which isn't calculated. Correlations that make electrons heavier are left out."], "structure": {"cell": {"a": 3.955, "b": 6.901, "c": 11.527}, "sites": [["Pd", "4g", 0, 0.3101, 0], ["Pd", "4i", 0, 0, 0.1428], ["Pd", "8l", 0, 0.2187, 0.3371], ["Cu", "2b", 0, 0.5, 0.5], ["Si", "4j", 0.5, 0, 0.3083]], "relaxed_in": "r²SCAN", "starting_structure": "a calculated one from the Alexandria database"}, "values": {"plasma_frequency_eV": 4.2, "rms_fermi_velocity_1e5_m_per_s": 5.13, "resistivity_times_mean_free_path_1e-16_ohm_m2": 15.9, "lowest_plasma_frequency_eV": 3.97, "highest_plasma_frequency_eV": 4.59, "resistivity_times_mean_free_path_along_best_axis_1e-16_ohm_m2": 14.4, "resistivity_times_mean_free_path_along_worst_axis_1e-16_ohm_m2": 17.0}, "ground_state": {"method": "r²SCAN", "program": "dft", "energy_above_hull_meV_per_atom": 59, "magnetic_order": "none"}, "notes_on_the_results": {"notes": ["The plasma frequency is 4.59 eV along a, 3.99 along b and 3.97 along c, with a root mean square of 4.20. On their own k-mesh, these sums have 0.37 states per eV and atom at the Fermi level.", "The resistivity times λ is 14.4 × 10⁻¹⁶ Ω m² along a, 16.6 along b and 17.0 along c, with a harmonic mean of 15.9."]}, "run_times": {"this_property": ["r²SCAN single point with band energies, 8 runs (11 atoms, 300 k-points): from 7 s (bands at 93 k-points) to 35 s (bands at 560 k-points) on 16 vCPUs (Intel Xeon), summing to 3.2 min.", "BoltzTraP2, band interpolation and Boltzmann transport, 4 runs (11 atoms, 5 bands): from 7 s (93 irreducible k-points) to 14 s (1,513 irreducible k-points) on 4 vCPUs (Intel Xeon), summing to 41 s.", "Together these used 55 vCPU-minutes."]}}